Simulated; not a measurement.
{"formula": "V7S8", "space_group": "C2", "property": "magnetic ground state among collinear orders", "method": {"name": "r²SCAN", "program": "dft", "known_error": "On metals of V to Ni other than oxides and halides in our tests, it told rightly whether a magnet has a net moment or is an antiferromagnet in 82 of 96, made strong magnets' net moments 14% too large on average, and gave moments to 13 of 22 that have no magnetic order. Its competing phases and elements may have used any of our builds. Put on one zero, their energies agreed within 0.13 meV per atom in nine of ten, but about one magnetic run in fifty ended in another state."}, "notes": ["The moments are spins alone, and a site's is that within a sphere whose radius is about 0.4 of its atom's shortest bond.", "A label such as V2 counts that element's sites, in the structure's order.", "Plain r²SCAN's moments in the antiferromagnetic metals that we tested were about right where the measured ones are large, but 1 to 2 μB too high where those are about 2 μB or less. Plain r²SCAN also gives moments, small or large, to many metals that have no magnetic order.", "Without a U, r²SCAN can turn an insulating sulfide or selenide with moments into a metal, as r²SCAN did GaV₄S₈ in our tests, though most such metals had no gap in HSE06 either.", "r²SCAN's large moments on V made several metals' volumes over 5% too large in our tests."], "caution": "Some of these results are doubtful; see the notes after them.", "values": {"magnetic_order": "antiferromagnetic", "kind_of_order_is_decided_in_this_method": false, "net_moment_μB_per_formula_unit": 0.0, "site_moments_μB": {"V2": [1.83, -1.83], "V5": [2.01, -2.01], "V1": [1.99, -1.99], "V4": [2.09, -2.09], "V3": [2.04, -2.04]}, "list_of_orders": [{"order": "spins opposed in 2/3 of the V–V pairs at 2.89 Å, 2/3 at 3.51 Å, 4/9 at 4.55 Å and 2/3 at 6.08 Å", "energy_meV_per_magnetic_atom": -91}, {"order": "spins opposed in 1/3 of the V–V pairs at 2.89 Å, 2/3 at 3.51 Å, 5/9 at 4.55 Å and 2/3 at 6.08 Å", "energy_meV_per_magnetic_atom": -90}, {"order": "spins opposed in all of the V–V pairs at 2.89 Å, 2/3 at 3.51 Å, 1/3 at 4.55 Å and 2/3 at 6.08 Å", "energy_meV_per_magnetic_atom": -88}, {"order": "the ground state's order (spins opposed in all of the V–V pairs at 2.89 Å, 2/3 at 3.51 Å, 1/3 at 4.55 Å and 1/3 at 6.08 Å)", "energy_meV_per_magnetic_atom": -87}, {"order": "spins opposed in none of the V–V pairs at 2.89 Å, 1/3 at 3.51 Å, 1/3 at 4.55 Å and 1/3 at 6.08 Å", "energy_meV_per_magnetic_atom": 0}]}, "structure": {"cell": {"a": 12.116, "b": 6.899, "c": 5.788, "beta": 90.14}, "sites": [["V", "2a", 0, 0, 0], ["V", "2a", 0, 0.4892, 0], ["V", "2b", 0, 0.9896, 0.5], ["V", "4c", 0.2464, 0.7619, 0.5017], ["V", "4c", 0.2498, 0.2622, 0.9974], ["S", "4c", 0.0829, 0.7454, 0.7588], ["S", "4c", 0.0841, 0.2491, 0.7467], ["S", "4c", 0.1648, 0.0123, 0.2518], ["S", "4c", 0.1646, 0.5093, 0.2461]], "relaxed_in": "r²SCAN", "starting_structure": "a calculated one from the Alexandria database"}, "ground_state": {"method": "r²SCAN", "program": "dft", "energy_above_hull_meV_per_atom": 23}, "notes_on_the_results": {"notes": ["By their coarse meshes of k-points, the list's energies can be several meV off.", "The crystal's relaxation began in space group P-3m1 with 15 atoms in the primitive cell, and didn't keep that symmetry.", "Another structure of this formula, one from the Materials Project in space group C2/m, lies 9 meV per atom below the crystal.", "The magnetic order is undecided, since the lowest states are too close to rank with confidence. One of them has a net moment of 7.0 μB per formula unit, and the values are for another. Spins are opposed in all of the V1–V3 pairs at 2.90 Å and in all of the V4–V5 pairs at 2.89 Å. The spins form (011) layers 1.0 to 1.2 Å apart, two up and two down.", "This is the lowest state found from 32 collinear starts. The list's distances and energies, per V, are from rougher runs with fewer k-points, on the structure relaxed from parallel spins. With the two compared states relaxed and with the full k-points, this state lies 105 meV per V below the state that parallel spins led to. The order that is lowest in the list ends 7.2 meV per V above this one. Some spins of a parallel start turned over by themselves, so there is no relaxed parallel state to compare with. The list leaves out further states, from −82 up.", "By our own fit to the orders' energies, the couplings compete. So a non-collinear order, which this search leaves out, may be lower on the undistorted crystal, although this order's distortion can make up for that.", "The ground state's Fermi level lies about 0.3 eV below a gap of about 0.8 eV, with 4 holes between them for every 30 atoms."]}}